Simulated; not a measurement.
{"formula": "W3Si4", "space_group": "I4/mmm", "property": "Bader charges", "method": {"name": "r²SCAN, with Bader's analysis of the density", "program": "our DFT code", "known_error": "In our tests on over 100 crystals, our DFT code's and VASP's mean charges of an element differed by 0.01 e in the median, and by about 0.3 e at most, in perchlorates, where our DFT code's match a calculation with all the electrons."}, "notes": ["Sites are numbered by element in the order of the structure's list, and are given only where an element's atoms differ by 0.05 e or more.", "A Bader charge is not an oxidation state: in a salt it's usually smaller, and in an alloy it also counts how the atoms share the space.", "Our own script averages the atoms' charges, and gives any maximum of the density on a bond between two like atoms of a non-metal or metalloid to those atoms.", "Electrons between the atoms, as in an electride, count as an atom's unless the density has a maximum there.", "The values leave out spin–orbit coupling."], "structure": {"cell": {"a": 3.183, "c": 18.991}, "sites": [["W", "2a", 0, 0, 0], ["W", "4e", 0, 0, 0.2949], ["Si", "4e", 0, 0, 0.1405], ["Si", "4e", 0, 0, 0.4312]], "relaxed_in": "r²SCAN", "starting_structure": "a calculated one from the Alexandria database"}, "values": {"mean_charges_e": {"W": 0.12, "Si": -0.09}, "charges_of_unlike_sites_e": {"Si1": -0.13, "Si2": -0.05}, "mean_basin_volumes_Å3": {"W": 15.3, "Si": 12.5}}, "ground_state": {"method": "r²SCAN", "program": "our DFT code", "energy_above_hull_meV_per_atom": 0, "magnetic_order": "none"}, "run_times": {"this_property": ["Our DFT code, r²SCAN single point with Bader charges (7 atoms, 1,024 k-points): 20 s on 4 vCPUs (AMD EPYC)."]}}